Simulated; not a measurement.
{"formula": "Cd4ZnS5", "space_group": "R3m", "property": "point defect", "of": {"defect": "Zn on Cd's site", "site": ["Cd", "3a", 0, 0, 0.1963]}, "method": {"name": "HSE06 supercell at one k-point, with the atoms held where r²SCAN left them after a search in PBEsol, and corrected for its size", "program": "VASP 6.6.1, with our DFT code for the band gap and the permittivities, and pydefect 0.10.1 for the correction", "known_error": "This sort of defect wasn't checked systematically, but donors' levels deeper than 0.1 eV were 0.3 eV from measured ones on average, and anion vacancies' 0.5 eV."}, "notes": ["VASP then ran HSE06 on one of the defect's structures and on the perfect cell, with the atoms held. Those are the states that were stable in r²SCAN or might become so, and the hybrid hasn't tested any other charge. The valence-band top is the perfect cell's highest level, moved by r²SCAN's step from its k-point to the true top, and the gap of 2.2 eV is HSE06's by our DFT code.", "An electron that might trap itself beside it wasn't sought. Only the nearest neighbours are listed, so longer bonds may be left out.", "The remaining notes are on the crystal's structure and ground state.", "The gap in r²SCAN is typically 20 to 30% too narrow, by our tests."], "values": {"host_band_gap_eV": 2.2, "stable_charges": [0], "transition_levels": []}, "structure": {"cell": {"a": 4.078, "c": 50.371}, "sites": [["Cd", "3a", 0, 0, 0], ["Cd", "3a", 0, 0, 0.1963], ["Cd", "3a", 0, 0, 0.4019], ["Cd", "3a", 0, 0, 0.5981], ["Zn", "3a", 0, 0, 0.7988], ["S", "3a", 0, 0, 0.0503], ["S", "3a", 0, 0, 0.2465], ["S", "3a", 0, 0, 0.4524], ["S", "3a", 0, 0, 0.6484], ["S", "3a", 0, 0, 0.8449]], "relaxed_in": "r²SCAN", "starting_structure": "a calculated one from the Alexandria database"}, "ground_state": {"method": "r²SCAN", "program": "our DFT code", "energy_above_hull_meV_per_atom": 24, "magnetic_order": "none"}, "notes_on_the_results": {"notes": ["Charges from +2 to −2 were calculated, in a supercell of 70 atoms whose images lie 10.8 Å apart. There, at one mean-value k-point, away from Γ, VASP relaxed 19 defect structures with PBEsol, and then, with r²SCAN, the best at each charge that the defect held. A relaxation stops, often at its first step in the second functional, once it is predicted to gain under 4 meV more in the first or 8 meV in the second, and that gain is counted. One that runs out of steps may have up to 50 meV left. The size correction (after Kumagai and Oba) uses a static permittivity of 8.9 to 9.4 by axis. Of three sites it is on the one that is lowest at a charge of 0, by 0.00 and 0.01 eV in PBEsol. Its other charges were started only there, and on another site its levels may differ. Of the four sites that Cd has, only three were calculated.", "The defect is neutral at every Fermi level, with no level found in the gap. No positive state was found to be stable in the gap. No negative state was found to be stable in the gap.", "Counting from the valence-band top, the study from r²SCAN's energies, in the same gap, has no level in the gap.", "At a charge of 0, it has 4 S at 2.36 Å, where Cd had 4 S at 2.53 Å."]}, "run_times": {"this_property": ["Our DFT code, r²SCAN single point (10 atoms, 49 k-points): 5 s on 4 vCPUs (AMD EPYC 9R45).", "Our DFT code, HSE06 single point (10 atoms, 49 k-points): 45 s on 16 vCPUs (AMD EPYC).", "Our DFT code, r²SCAN single point with band energies (10 atoms, 100 k-points, bands at 4 k-points): 14 s on 4 vCPUs (Intel Xeon 6975P-C).", "Our DFT code, r²SCAN DFPT Γ-point phonons, permittivity and Born charges with their ground state (10 atoms, 100 k-points, further k-points of its own for the field's response): 55 s on 16 vCPUs (AMD EPYC).", "pydefect, finite-size charge corrections, 16 runs: 2 to 4 s each on 4 vCPUs (Intel Xeon), summing to 35 s.", "Its runs, timed or not, include those on the perfect crystal, and the semilocal search for the defect's structures."]}}